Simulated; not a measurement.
{"formula": "Fe2Co3Pt2", "space_group": "C2/m", "property": "electric field gradients and quadrupole couplings", "method": {"name": "r²SCAN", "program": "dft", "known_error": "These runs use the DFT code's usual PAW data, as the ground state did."}, "notes": ["The gradients are for atoms at rest. Vzz is the tensor's principal value of largest size. A coupling is the size of eQVzz/h, for the isotope's tabulated quadrupole moment Q (Stone, IAEA, INDC(NDS)-0833, 2021). A site's number counts its element's sites in the structure's order.", "Spin–orbit coupling is left out, which can move the gradients at and beside Pt. In our tests it moved some heavy elements' by next to nothing, and Bi's in Bi₂Se₃ by over half.", "We haven't compared a gradient at Pt with measurement, so the known error doesn't cover it.", "The gradients are those of the magnetic state, whose order, uneven filling of the orbitals or slight distortion can give a site a gradient or an asymmetry that the structure's symmetry forbids. Where it makes a site's atoms differ, the largest is given. An NQR line leaves out the hyperfine field of that order, which would split it.", "The remaining notes are on the crystal's structure and ground state.", "r²SCAN puts the magnetic metals Cr, Fe and Co too low in energy beside many of their compounds, so one that has been made can seem unstable, most of all where that element is among its competing phases.", "r²SCAN can give a metal moments that are too large, or that the real one lacks, and can choose the wrong order."], "caution": "Some of these results are doubtful; see the notes after them.", "structure": {"cell": {"a": 8.763, "b": 3.44, "c": 5.999, "beta": 98.63}, "sites": [["Fe", "4i", 0.1331, 0, 0.4322], ["Co", "2a", 0, 0, 0], ["Co", "4i", 0.4347, 0, 0.2791], ["Pt", "4i", 0.285, 0, 0.8414]], "relaxed_in": "r²SCAN", "starting_structure": "a calculated one from the Alexandria database"}, "values": {"sites": {"Fe": {"Vzz_1e21_V_per_m2": -0.85, "asymmetry": 0.42}, "Co1": {"Vzz_1e21_V_per_m2": 6.42, "asymmetry": 0.79, "isotope": "59Co", "quadrupole_coupling_size_MHz": 65.2, "highest_NQR_line_MHz": 13.1}, "Co2": {"Vzz_1e21_V_per_m2": 2.23, "asymmetry": 0.21, "isotope": "59Co", "quadrupole_coupling_size_MHz": 22.6, "highest_NQR_line_MHz": 4.82}, "Pt": {"Vzz_1e21_V_per_m2": -3.39, "asymmetry": 0.74, "Vzz_axis": "at 42° to its shortest bond (to Fe)"}}}, "ground_state": {"method": "r²SCAN", "program": "dft", "energy_above_hull_meV_per_atom": 109, "magnetic_order": "ferromagnetic"}, "notes_on_the_results": {"notes": ["By Löwdin's projections in the DFT code, Pt's d orbitals hold 9.08 electrons, and dxy + dx²−y² − (dxz + dyz)/2 − dz² is +0.02, with z along the axis of Vzz. These counts move charge from anions to cations, so they compare only between sites with like neighbours, and to about 0.03 electron. A positive imbalance makes Vzz more positive, but uneven p orbitals, which aren't counted, often outweigh it.", "The gradient at Pt is what is left of large parts that cancel.", "At Fe, Co1 and Co2, a coarser mesh of k-points may change the gradient by up to a quarter, or by 0.04 × 10²¹ V/m² where it is small."]}, "run_times": {"this_property": ["r²SCAN single point with electric field gradients (7 atoms, 4,608 k-points, spin-polarised): 3.6 min on 16 vCPUs (Intel Xeon).", "r²SCAN single point with electric field gradients on a coarser k-mesh as a check (7 atoms, 2,160 k-points, spin-polarised): 56 s on 16 vCPUs (Intel Xeon).", "r²SCAN single point (7 atoms, 980 k-points, spin-polarised): 76 s on 16 vCPUs (AMD EPYC).", "Together these used 93 vCPU-minutes."]}}